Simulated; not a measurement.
{"formula": "BaAg2SnSe4", "space_group": "I222", "property": "point defect", "of": {"defect": "Se vacancy"}, "method": {"name": "DD-RSH-CAM supercell at one k-point, with the atoms held where r²SCAN+rVV10 left them after a search in PBEsol, and corrected for its size", "program": "VASP 6.6.1, with our DFT code for the band gap and the permittivities, and pydefect 0.10.1 for the correction", "known_error": "Seven anion vacancies' levels were 0.2 eV from measured ones on average."}, "notes": ["Charges from +2 to 0 were calculated, in a supercell of 48 atoms whose images lie 11.2 Å apart. There, at one mean-value k-point, away from Γ, VASP relaxed six defect structures with PBEsol, and then, with r²SCAN+rVV10, the best at each charge that the defect held. A relaxation stops, often at its first step in the second functional, once it is predicted to gain under 4 meV more in the first or 8 meV in the second, and that gain is counted. One that runs out of steps may have up to 50 meV left. The size correction (after Kumagai and Oba) uses a static permittivity of 10.6 to 14.5 by axis.", "The remaining notes are on the crystal's structure and ground state.", "r²SCAN+rVV10 puts Cu's and Ag's filled d levels too high, so such a compound's gap is typically 0.6 to 1.1 eV too narrow, and can close."], "caution": "Some of these results are doubtful; see the notes after them.", "values": {"host_band_gap_eV": 1.29, "stable_charges": [0], "further_charges_may_be_stable": true, "transition_levels": []}, "structure": {"cell": {"a": 7.14, "b": 7.463, "c": 8.339}, "sites": [["Ag", "4i", 0, 0, 0.3208], ["Ba", "2b", 0.5, 0, 0], ["Sn", "2d", 0, 0.5, 0], ["Se", "8k", 0.205, 0.3019, 0.1738]], "relaxed_in": "r²SCAN+rVV10", "starting_structure": "a measured one from the Crystallography Open Database"}, "ground_state": {"method": "r²SCAN+rVV10", "program": "our DFT code", "energy_above_hull_meV_per_atom": 0, "magnetic_order": "none"}, "notes_on_the_results": {"notes": ["VASP then ran DD-RSH-CAM on one of the defect's structures and on the perfect cell, with the atoms held. Those are the states that were stable in r²SCAN or might become so, and the hybrid hasn't tested any other charge. The valence-band top is the perfect cell's highest level, moved by r²SCAN's step from its k-point to the true top, and the gap of 1.3 eV is DD-RSH-CAM's by our DFT code. These values leave out spin–orbit coupling, which hardly changes the ground state's gap. DD-RSH-CAM's share of exact exchange falls from 100% at short range to 14% at long range, which is the inverse of the crystal's electronic permittivity, and is half way between at 0.4 Å.", "The defect is neutral at every Fermi level, with no level found in the gap. No positive state was found to be stable in the gap. No negative state was found to be stable in the gap.", "Counting from the valence-band top, the study from r²SCAN+rVV10's energies, in HSE06's gap of 0.9 eV, has no level in the gap.", "At a charge of 0, its nearest Sn (at first 2.54 Å away) moves about 0.6 Å inwards, and its 2 nearest Ag (at first 2.57 to 2.95 Å away) move by up to 0.1 Å outwards and 0.3 Å inwards.", "No run was made at a negative charge, since the search stops where PBEsol shows no level of the defect's own for more electrons, so such a state isn't ruled out."]}, "run_times": {"this_property": ["Our DFT code, r²SCAN DFPT permittivity and Born charges with their ground state (8 atoms, 192 k-points, 8×8×8 k-mesh for the density and further k-points of its own for the field's response): 73 s on 16 vCPUs (AMD EPYC).", "Our DFT code, RPA@r²SCAN dielectric matrix at one q-point with its ground state (8 atoms, 4 k-points, 927 empty bands, 150 eV screening cutoff): 28 s on 16 vCPUs (AMD EPYC).", "Our DFT code, DD-RSH-CAM single point (8 atoms, 4×4×4 k-mesh): 85 s on 16 vCPUs (AMD EPYC).", "Our DFT code, DD-RSH-CAM's screened stand-in single point with band energies (8 atoms, 4×4×4 k-mesh, bands at 1 k-point): 84 s on 16 vCPUs (AMD EPYC).", "Our DFT code, r²SCAN single point, 2 runs (8 atoms): 7 s (45 k-points) and 13 s (192 k-points) on 4 vCPUs (AMD EPYC).", "Our DFT code, r²SCAN single point with band energies, 2 runs (8 atoms, 108 k-points): 13 s (bands at 8 k-points) and 33 s (bands at 95 k-points) on 4 vCPUs (AMD EPYC).", "Our DFT code, HSE06 single point with band energies (8 atoms, 4×4×4 k-mesh, bands at 2 k-points): 62 s on 16 vCPUs (AMD EPYC).", "Our DFT code, HSE06 single point (8 atoms, 4×4×4 k-mesh): 48 s on 16 vCPUs (AMD EPYC).", "Our DFT code, r²SCAN single point with band energies (8 atoms, 96 k-points, bands at 4 k-points): 14 s on 4 vCPUs (AMD EPYC).", "Our DFT code, r²SCAN DFPT Γ-point phonons, permittivity and Born charges with their ground state (8 atoms, 192 k-points, 8×8×8 k-mesh for the density and further k-points of its own for the field's response): 1.9 min on 16 vCPUs (AMD EPYC).", "pydefect, finite-size charge corrections, 3 runs: 2 s each on 4 vCPUs (AMD EPYC), summing to 6 s.", "Its runs, timed or not, include those on the perfect crystal, and the semilocal search for the defect's structures."]}}